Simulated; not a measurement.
{"formula": "CuScSeS", "space_group": "C2/m", "property": "electronic permittivity and Born charges", "method": {"name": "HSE06 perturbation theory, with the ions held, on the structure from r²SCAN", "program": "dft", "known_error": "In our tests of HSE06 on 19 crystals without moments, the electronic permittivity was typically 2% from the measured one, and at worst 35% too low."}, "notes": ["The indices and the reflectance, at normal incidence, hold well below the gap and above the vibrations, and the polarisability is by Clausius and Mossotti's relation. A single permittivity is a mean over directions, and the single index and the reflectance follow from the mean electronic permittivity. The principal indices are listed lowest first, and the birefringence is their spread.", "Tensors have x along a and y in the plane of a and b, and a Born tensor is that of the atom at its site's listed position, with a row for each direction of the field.", "The structure's stability wasn't tested in HSE06.", "The remaining notes are on the crystal's structure and ground state.", "r²SCAN puts Cu's and Ag's filled d levels too high, so such a compound's gap is typically 0.6 to 1.1 eV too narrow, and can close."], "caution": "Some of these results are doubtful; see the notes after them.", "structure": {"cell": {"a": 13.948, "b": 3.779, "c": 6.601, "beta": 115.74}, "sites": [["Cu", "4i", 0.0648, 0, 0.3909], ["Sc", "4i", 0.2534, 0, 0.2649], ["Se", "4i", 0.1269, 0, 0.8069], ["S", "4i", 0.3655, 0, 0.6914]], "relaxed_in": "r²SCAN", "starting_structure": "a calculated one, made by putting other elements into a structure from the Materials Project or the Crystallography Open Database and relaxing it with the learned potential PET-OMat"}, "values": {"electronic_permittivity": 7.96, "refractive_index": 2.82, "principal_refractive_indices": [2.797, 2.798, 2.87], "birefringence": 0.073, "reflectance_below_the_gap": 0.227, "electronic_polarisability_Å3_per_formula_unit": 13.1, "electronic_permittivity_tensor": [[7.83, 0, 0], [0, 8.23, 0], [0, 0, 7.82]], "born_charges_e": [{"site": "Cu", "mean": 0.76, "tensor": [[0.82, 0, 0.22], [0, 0.61, 0], [0.18, 0, 0.87]]}, {"site": "Sc", "mean": 3.7, "tensor": [[2.94, 0, -0.66], [0, 4.23, 0], [-0.66, 0, 3.91]]}, {"site": "Se", "mean": -2.22, "tensor": [[-1.84, 0, 0.09], [0, -2.01, 0], [-0.13, 0, -2.79]]}, {"site": "S", "mean": -2.24, "tensor": [[-1.92, 0, 0.35], [0, -2.83, 0], [0.62, 0, -1.99]]}]}, "ground_state": {"method": "r²SCAN", "program": "dft", "energy_above_hull_meV_per_atom": 1, "magnetic_order": "none"}, "notes_on_the_results": {"notes": ["Those differ slightly, which adds to the error of any difference between the runs, and can by itself fail a check.", "The field's first k-mesh was too coarse, so HSE06's response is from a finer one.", "Where the gap without exact exchange is narrow or closed, as it is here, HSE06's electronic permittivity can be far off."]}, "run_times": {"this_property": ["HSE06 single point (8 atoms, 48 k-points): 14 s on 16 vCPUs (AMD EPYC).", "HSE06 DFPT permittivity and Born charges with their ground state (8 atoms, 48 k-points): 14 min on 16 vCPUs (AMD EPYC).", "r²SCAN DFPT permittivity and Born charges with their ground state (8 atoms, 48 k-points): 53 s on 16 vCPUs (AMD EPYC).", "r²SCAN DFPT permittivity and Born charges with their ground state (8 atoms, 144 k-points, further k-points of its own for the field's response): 35 s on 16 vCPUs (AMD EPYC).", "HSE06 DFPT permittivity and Born charges with their ground state (8 atoms, 243 k-points, further k-points of its own for the field's response): 2.0 min on 32 vCPUs (AMD EPYC).", "Together these used 5.4 vCPU-hours."]}}